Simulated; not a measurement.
{"formula": "La6Sn2C", "space_group": "Fm-3m", "property": "magnetic moments under pressure", "method": {"name": "r²SCAN, from cells of slightly less and more volume with the shape and atoms relaxed, at 0 K", "program": "dft", "known_error": "In our tests of r²SCAN on three strongly magnetic metals, the net moment's fall with pressure was within 12% of the measured one in two of them, but three times too small in YFe₂, and in 29 crystals whose d ln m/d ln V was 1 or more, another meta-GGA found no magnetic order in half, and typically differed by a factor of two in the rest."}, "notes": ["The values leave out spin–orbit coupling."], "caution": "The crystal's structure or ground state is in some doubt; see the notes after the results.", "values": {"log_moment_slope_with_log_volume": 4.95, "hydrostatic_bulk_modulus_GPa": 42.1}, "structure": {"cell": {"a": 10.265}, "sites": [["La", "24e", 0.2459, 0, 0], ["Sn", "8c", 0.25, 0.25, 0.25], ["C", "4a", 0, 0, 0]], "relaxed_in": "r²SCAN", "starting_structure": "a calculated one from the Alexandria database"}, "ground_state": {"method": "r²SCAN", "program": "dft", "energy_above_hull_meV_per_atom": 12, "magnetic_order": "antiferromagnetic"}, "notes_on_the_results": {"notes": ["With 2% less and more volume (steps of 0.02 in ln V), and the shape and atoms relaxed, in the same magnetic order, the pressure changes by +0.87 and −0.81 GPa, which is a bulk modulus of 42.1 GPa.", "The integral of the spin density's size, which is 0.27 μB per atom, changes by −10.62% when squeezed and by +9.20% when stretched, so d ln m/d ln V is 4.95.", "The remaining notes are on the crystal's structure and ground state.", "DFT often gives a metal weak moments that the real one lacks, so this one's may not be real.", "In its magnetic order, a distortion shifts atoms by up to 0.02 Å, which is averaged out in the structure that is given.", "Spin–orbit coupling takes the ground state's density of states at the Fermi level from 0.71 to 1.09 per eV per atom. So large a change may come from a sharp peak, and is then unreliable."]}, "run_times": {"this_property": ["r²SCAN relaxation in a fixed cell, 5 runs (18 atoms, 196 k-points, spin-polarised): from 41 s (1 step) to 2.0 min (4 steps) on 16 vCPUs (AMD EPYC), summing to 6.2 min."]}}